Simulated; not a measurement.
{"fragment": "Ru(acac)3", "formula": "RuC15H21O6", "covered_by": "Si*, 25 in the cell, or 15.7 a nm²", "abbreviations": {"acac": "acetylacetonate, C5H7O2"}, "face": "Ru(0001)", "about": "Part of a network of reactions for the thermal atomic layer deposition of Ru on itself. The slab was cut from the crystal at rev-vdW-DF2's lattice (a = 2.711, c = 4.276 Å), and is 6.4 Å thick, with its lowest 50% of atoms held. In rev-vdW-DF2's tests of this slab with Cl, CO and an adatom, a finer k-mesh than the energies' moved an energy of adsorption by up to 0.01 eV (0.5%), a wider cell (where the site was the same) by 0.01 eV (0.6%), and more held layers by 0.07 eV (3.3%), where the percentages are of those energies' mean size.", "method": "Plane-wave PAW DFT in our DFT code. rev-vdW-DF2 made the structures and vibrations, from starts that learned potentials proposed, and r²SCAN+rVV10, optB88-vdW and RPBE are single points on those structures. optB88-vdW is close kin to rev-vdW-DF2, so their agreement shows little. RPBE has no dispersion, so it binds large fragments too weakly, to the slab and to each other. A star marks what is adsorbed. Energies are electronic, with no zero-point energy unless they say so. PET-MAD ran with D3 dispersion. The slab is Ru100, with its lowest 50 atoms held, in a cell of 1.59 nm² by 30 Å, with a dipole correction. Its k-mesh is 2×2 shifted for structures and 3×3 shifted for energies, which are extrapolated from a Gaussian smearing of 0.2 eV. Each energy had a search for lower electronic states. rev-vdW-DF2's also tested for a magnet, and the other methods have spin only where it found one. In a bond or a structure the slab's atoms are marked (s) and the layer's (l), and z is from the slab's highest atom under the layer alone. Atoms count as bonded within 1.22 times the sum of their covalent radii plus 0.1 Å, and hollows of different stacking aren't told apart. Wavenumbers are with the slab held still, so by the reduced mass the stretch of a bond to one of its atoms is too low, by up to about half where that atom is much the lighter. The layer is held still too, so the stretch of a heavy atom's bond to one of its light atoms can be several times too low. The layer serves as the surface. Its atoms stay near their places in the lowest arrangement found in which all touch the slab, and none of the slab's moves by over about 1.8 Å. Each energy is taken against that layer alone. Whatever the equation names is added to the whole layer. Whether such a layer would form, or last at a process's temperature, isn't tested here.", "the_layer_alone_in_rev-vdW-DF2": {"copies_by_their_bonds": {"Si to 3 Ru": 23, "no bond to the slab": 2}, "contacts_of_bonding_length_between_copies": {"Si–Si": 59}}, "known_errors": ["Against 9 binding energies of H, O and small molecules on Ru, Rh and Ir, derived from measurements, the mean absolute error was 0.33 eV (29% of the mean size) in rev-vdW-DF2, 0.49 (43%) in r²SCAN+rVV10, 0.33 (29%) in optB88-vdW and 0.29 (25%) in RPBE. In rev-vdW-DF2, all of them were too strong. RPBE's error is mostly that of NH₃ and two alkanes, which it binds too weakly or not at all. In rev-vdW-DF2, 7 differences between them of over 0.2 eV (0.61 on average) were 25% off, and 100% had the right sign. So rev-vdW-DF2 missed our pass mark (0.2 eV and 25%, with differences under 50% off and 85% right in sign). Trends between faces are barely tested. No measured case had a halogen, a precursor or a large ligand, or was on Mo or a compound.", "In all 26 whole reactions that were checked against tabulated enthalpies (of metal halides, carbonyls and RuO₄), all four methods put the way from the gaseous precursor to the film too far uphill, by a mean 1.6 to 1.9 eV a molecule (47% to 57% of the mean size). Their spread doesn't show this error, and how it's shared among the steps is unknown.", "That check is of clean faces. Among spectators only two values were checked, water's binding among O on Ru and CO's barrier to burning among O on Rh (with 0.44 of a layer, against the measured 0.5), and the mean absolute error was 0.18 eV (20% of the mean size) in rev-vdW-DF2, 0.33 (37%) in r²SCAN+rVV10, 0.18 (21%) in optB88-vdW and 0.27 (30%) in RPBE. These are too few for a pass.", "A lower arrangement may exist. A fragment that is no step's reactant has seldom had such a start.", "Of 161 random states and tops on covered faces, a search twice as long from another seed found one lower by over 0.1 eV for 29 (18%), by 1.12 eV at most, and only a higher one for 25. It found one for 1 of the 2 that had none.", "In 14 random cases with no spin in the narrower cells, VASP's r²SCAN+rVV10 gave the saddles' heights over their two ends within 0.008 eV of this program's on average (1.0% of their mean size), and 0.04 eV at worst."], "search": "The learned potential PET-MAD relaxed 112 starts, and then 96 changes to the lowest. The starts brought the free molecule down onto the layer, so a lower form may lie behind a barrier. Another learned potential relaxed the lowest again, with more starts. DFT relaxed 5 of the proposed structures. The given state is from one that was taken from the path of a step.", "reaction": "Ru(acac)3(g) → Ru(acac)3*", "its_energy_eV": {"covered": {"rev-vdW-DF2": -1.18, "r²SCAN+rVV10": -1.35, "optB88-vdW": -1.4, "RPBE": 0.72, "range": "2.12 eV, 182% of their mean size (0.22 eV without RPBE)", "signs": "differ, but only by RPBE's"}, "clean": {"rev-vdW-DF2": -3.3, "r²SCAN+rVV10": -3.88, "optB88-vdW": -3.23, "RPBE": 1.01}}, "rise_from_the_clean_face_eV": {"rev-vdW-DF2": 2.12, "r²SCAN+rVV10": 2.53, "optB88-vdW": 1.83, "RPBE": -0.29, "range": "2.82 eV, 167% of their mean size (0.70 eV without RPBE)", "signs": "differ, but only by RPBE's"}, "in_rev-vdW-DF2": {"bonded": "O to 1 Si", "bonded_on_the_clean_face": "Ru to 1 Ru; C to 1 Ru (×5); O to 1 Ru (×3)", "bonds_to_the_slab_Å": {"O21–Si(l)": [1.76]}, "own_bonds_Å": {"C2–C6": 1.5, "Ru1–O7": 2.0, "C6–O7": 1.29, "C6–C8": 1.41, "C8–C10": 1.4, "C10–C11": 1.5, "Ru1–O15": 1.99, "C10–O15": 1.29, "C16–C20": 1.48, "Ru1–O21": 2.15, "C20–O21": 1.4, "C20–C22": 1.36, "C22–C24": 1.45, "C24–C25": 1.49, "Ru1–O29": 2.04, "C24–O29": 1.27, "C30–C34": 1.51, "Ru1–O35": 1.97, "C34–O35": 1.29, "C34–C36": 1.4, "C36–C38": 1.41, "C38–C39": 1.51, "Ru1–O43": 2.02, "C38–O43": 1.28}, "bader_charge_e": -0.41, "bader_charges_e": {"Ru1": 1.52, "C2": 0.01, "C6": 0.73, "O7": -1.08, "C8": -0.06, "C10": 0.71, "C11": 0.02, "O15": -1.07, "C16": 0.03, "C20": 0.46, "O21": -1.31, "C22": -0.01, "C24": 0.8, "C25": 0.01, "O29": -1.06, "C30": 0.03, "C34": 0.72, "O35": -1.05, "C36": -0.05, "C38": 0.74, "C39": 0.02, "O43": -1.09}, "work_function_eV": {"the_layer_alone": 5.03, "with_it": 3.9}, "moment_of_the_cell_μB": 0.61, "structure_Å": "Ru1 0.00 0.00 6.48; C2 2.53 2.98 4.90; H3 3.60 3.03 4.67; H4 1.94 3.33 4.04; H5 2.31 3.66 5.73; C6 2.09 1.60 5.29; O7 0.82 1.44 5.35; C8 3.04 0.59 5.53; H9 4.08 0.83 5.30; C10 2.77 -0.72 5.96; C11 3.85 -1.76 5.91; H12 3.65 -2.44 5.06; H13 3.83 -2.37 6.83; H14 4.84 -1.32 5.77; O15 1.63 -1.14 6.40; C16 -2.36 -2.96 5.20; H17 -1.95 -3.45 4.31; H18 -3.42 -3.23 5.31; H19 -1.80 -3.35 6.07; C20 -2.17 -1.50 5.19; O21 -0.88 -1.07 4.84; C22 -3.10 -0.57 5.53; H23 -4.14 -0.89 5.62; C24 -2.80 0.80 5.90; C25 -3.86 1.84 5.77; H26 -3.67 2.69 6.45; H27 -3.85 2.22 4.73; H28 -4.87 1.43 5.94; O29 -1.69 1.14 6.39; C30 1.50 1.54 10.13; H31 1.54 1.14 11.15; H32 2.53 1.72 9.77; H33 0.99 2.51 10.15; C34 0.79 0.61 9.19; O35 0.76 1.04 7.97; C36 0.24 -0.59 9.65; H37 0.37 -0.80 10.71; C38 -0.50 -1.52 8.91; C39 -1.06 -2.75 9.59; H40 -0.65 -3.65 9.10; H41 -2.15 -2.79 9.46; H42 -0.82 -2.78 10.66; O43 -0.79 -1.43 7.66; Si(l) -0.56 -0.83 3.13"}, "run_times": ["a search for a fragment's layers with the learned potential PET-MAD (137 atoms): 3,958 s on 16 vCPUs (AMD EPYC).", "anneals by molecular dynamics, and relaxations with a learned potential, and not DFT (125 atoms): 116 s on one shared H100.", "relaxations with a learned potential, and not DFT, 2 runs (125 to 168 atoms): 2 to 78 s each on one shared H100.", "rev-vdW-DF2 relaxation of a slab in our DFT code, 9 runs (125 to 168 atoms): 85 to 2,465 s each on 16 vCPUs (AMD EPYC, Intel Xeon).", "rev-vdW-DF2 single point on a slab in our DFT code, with a search for lower electronic states, 2 runs (125 atoms): 60 to 2,679 s each on 16 vCPUs (AMD EPYC, Intel Xeon).", "a search for a fragment's poses with the learned potential PET-MAD (168 atoms): 2,848 s on 16 vCPUs (AMD EPYC).", "a run of our DFT code that needed more memory (125 atoms): 575 s on 16 vCPUs (AMD EPYC).", "rev-vdW-DF2 single point on a slab in our DFT code, with a search for lower electronic states, 2 runs (125 to 168 atoms): 770 to 875 s each on 32 vCPUs (AMD EPYC, Intel Xeon).", "r²SCAN+rVV10 single point on a slab in our DFT code, with a search for lower electronic states (125 atoms): 785 s on 16 vCPUs (Intel Xeon).", "optB88-vdW single point on a slab in our DFT code, with a search for lower electronic states (125 atoms): 230 s on 16 vCPUs (Intel Xeon).", "RPBE single point on a slab in our DFT code, with a search for lower electronic states (125 atoms): 365 s on 16 vCPUs (Intel Xeon).", "rev-vdW-DF2 force constants of an adsorbate by finite differences in our DFT code, 8 runs (168 atoms): 3,075 to 8,639 s each on 16 vCPUs (AMD EPYC, Intel Xeon).", "r²SCAN+rVV10 single point on a slab in our DFT code, with a search for lower electronic states (168 atoms): 1,829 s on 32 vCPUs (AMD EPYC).", "optB88-vdW single point on a slab in our DFT code, with a search for lower electronic states (168 atoms): 814 s on 32 vCPUs (AMD EPYC).", "RPBE single point on a slab in our DFT code, with a search for lower electronic states (168 atoms): 1,706 s on 32 vCPUs (Intel Xeon)."]}